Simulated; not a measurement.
{"formula": "TeO2", "space_group": "P2_12_12_1", "property": "pair of antisites", "of": {"defect": "O and Te on each other's sites", "ends_as": "another defect, in which an exchanged atom lies far from the site that it was given", "charge": 0}, "method": {"name": "r²SCAN supercell, relaxed in a fixed cell", "program": "dft", "known_error": "It wasn't checked against measurement; in seven tests a larger cell changed it by up to 0.34 eV, and may change it by more where the two atoms aren't neighbours or leave their sites."}, "notes": ["Two nearby atoms of unlike elements, from among O and Te, were exchanged in a supercell of 60 atoms that repeats every 10.1 Å, and all atoms were relaxed in the fixed cell.", "Only the neutral defect was calculated, though in a crystal with a gap a charged one may cost less.", "An element's sites are numbered in the order in which the structure lists them.", "The values leave out spin–orbit coupling.", "The remaining notes are on the crystal's structure and ground state.", "The gap in r²SCAN is typically 20 to 30% too narrow, by our tests.", "With spin–orbit coupling a gap in r²SCAN is usually too narrow, so it needn't be nearer the real one than the gap without."], "caution": "Some of these results are doubtful; see the notes after them.", "structure": {"cell": {"a": 4.433, "b": 4.882, "c": 8.785}, "sites": [["Te", "4a", 0.1184, 0.0321, 0.3975], ["O", "4a", 0.1712, 0.2464, 0.2246], ["O", "4a", 0.2252, 0.3572, 0.5397]], "relaxed_in": "r²SCAN", "starting_structure": "a measured one from the Crystallography Open Database"}, "values": {"energy_to_exchange_two_nearby_atoms_eV": 6.26}, "ground_state": {"method": "r²SCAN", "program": "dft", "energy_above_hull_meV_per_atom": 0, "magnetic_order": "none"}, "notes_on_the_results": {"notes": ["The cheapest pair that stays exchanged is O1–Te (2.18 Å), whose exchange takes 6.26 eV.", "The exchanged Te ends 1.0 Å and the exchanged O ends 1.5 Å from the site that it was given, so the energy is that of what the swap turns into, and not of a plain pair of antisites. The distances that shorten by 0.4 Å or more, to under 3.6 Å, are 1 O–Te from 2.57 to 1.94 Å, 1 O–Te from 2.80 to 2.22 Å, 1 O–O from 1.86 to 1.46 Å, 1 Te–Te from 4.13 to 3.38 Å, 1 Te–Te from 4.64 to 3.45 Å, 1 Te–Te from 4.01 to 3.59 Å and 17 more, which may include new bonds. Besides, 2 Te and 4 O move by 0.6 to 1.5 Å.", "The crystal's gap in r²SCAN is 3.49 eV, and the swap leaves 2.0 empty states in it, about 2.3 eV above the valence band, and 2.0 empty states in it, about 2.8 eV above the valence band. Its filled levels lie up to about 0.1 eV above the valence band.", "A learned potential (PET-OMat) gave DFT its first guesses, and found no other low minimum by pushing the atoms around this pair, leaving aside any in which it goes back. Also relaxed: O2–Te (2.07 Å), 2.08 eV higher. O1–Te (1.86 Å) and O2–Te (1.91 Å) don't count, since on relaxing one of the two atoms goes back to its own site. A further pair was relaxed only with that potential, which puts O2–Te (2.80 Å) higher, though it can misrank them. The relaxation kept any symmetry that the pair has, which may be all that stops its atoms from going back."]}, "run_times": {"this_property": ["The learned potential PET-OMat, relaxations of a supercell with an antisite pair, 2 runs (60 atoms): 80 s (3 defect positions) and 96 s (2 defect positions) on 16 vCPUs.", "r²SCAN relaxation in a fixed cell, 6 runs (60 atoms, 8 k-points): from 47 s (7 steps) to 90 s (20 steps) on 16 vCPUs, summing to 7.0 min.", "r²SCAN single point, 10 runs (60 atoms): from 27 s (8 k-points, spin-polarised) to 56 s (3×3×3 k-mesh) on 16 vCPUs (AMD EPYC), summing to 6.0 min.", "r²SCAN single point, 2 runs (12 atoms): 9 s (40 k-points) and 21 s (135 k-points) on 4 vCPUs (Intel Xeon 6975P-C).", "Together these used 4.3 vCPU-hours.", "Its runs, timed or not, include those on the perfect crystal."]}}